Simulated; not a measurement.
{"formula": "Mg3Ir3CuGa2", "space_group": "P-62m", "property": "electric field gradients and quadrupole couplings", "method": {"name": "r²SCAN", "program": "dft", "known_error": "These runs use's own PAW data, which differ from the ground state's."}, "notes": ["The gradients are for atoms at rest. Vzz is the tensor's principal value of largest size. A coupling is the size of eQVzz/h, for the isotope's tabulated quadrupole moment Q (Stone, IAEA, INDC(NDS)-0833, 2021).", "Spin–orbit coupling is left out, which can move the gradients at and beside Ir. In our tests it moved some heavy elements' by next to nothing, and Bi's in Bi₂Se₃ by over half."], "caution": "Some of these results are doubtful; see the notes after them.", "values": {"sites": {"Mg": {"Vzz_1e21_V_per_m2": 0.37, "asymmetry": 0.86, "isotope": "25Mg", "quadrupole_coupling_size_MHz": 1.77, "highest_NQR_line_MHz": 0.48}, "Ir": {"Vzz_1e21_V_per_m2": -21.8, "asymmetry": 0.4, "Vzz_axis": "along c (towards a neighbouring Ir)", "isotope": "191Ir", "quadrupole_coupling_size_MHz": 431, "highest_NQR_line_MHz": 221}, "Cu": {"Vzz_1e21_V_per_m2": 6.57, "asymmetry": 0.0, "isotope": "63Cu", "quadrupole_coupling_size_MHz": 34.9, "highest_NQR_line_MHz": 17.5}, "Ga": {"Vzz_1e21_V_per_m2": 4.12, "asymmetry": 0.0, "isotope": "69Ga", "quadrupole_coupling_size_MHz": 17.0, "highest_NQR_line_MHz": 8.52}}}, "structure": {"cell": {"a": 7.222, "c": 2.883}, "sites": [["Mg", "3f", 0.2818, 0, 0], ["Ir", "3g", 0.6219, 0, 0.5], ["Cu", "1b", 0, 0, 0.5], ["Ga", "2c", "1/3", "2/3", 0]], "relaxed_in": "r²SCAN", "starting_structure": "a calculated one from the Alexandria database"}, "ground_state": {"method": "r²SCAN", "program": "dft", "energy_above_hull_meV_per_atom": null, "magnetic_order": "none"}, "notes_on_the_results": {"notes": ["By Löwdin's projections in the DFT code, Ir's d orbitals hold 8.38 electrons, and dxy + dx²−y² − (dxz + dyz)/2 − dz² is +0.18, with z along the axis of Vzz. These counts move charge from anions to cations, so they compare only between sites with like neighbours, and to about 0.03 electron. A positive imbalance makes Vzz more positive, but uneven p orbitals, which aren't counted, often outweigh it.", "The gradient at Ir is less sure than the known error says.", "At Mg, Cu and Ga, a coarser mesh of k-points may change the gradient by up to a quarter, or by 0.04 × 10²¹ V/m² where it is small.", "Where the asymmetry is near 1, Vzz's sign and axis say little.", "The remaining notes are on the crystal's structure and ground state.", "We don't give the energy above the hull, which is in doubt."]}, "run_times": {"this_property": ["r²SCAN single point with electric field gradients (9 atoms, 4,032 k-points): 88 s on 4 vCPUs (Intel Xeon).", "r²SCAN single point with electric field gradients on a coarser k-mesh as a check (9 atoms, 1,782 k-points): 73 s on 4 vCPUs (Intel Xeon).", "r²SCAN single point (9 atoms, 833 k-points): 31 s on 4 vCPUs (AMD EPYC).", "Together these used 13 vCPU-minutes."]}}